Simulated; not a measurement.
{"formula": "HfPd3", "space_group": "P6_3/mmc", "property": "phonon spectrum", "method": {"name": "harmonic phonons by finite displacements in r²SCAN", "program": "The DFT code for the forces and phonopy 4.13 for the interpolation, with our own scripts for the force constants and sums", "known_error": "In our tests on crystals that r²SCAN makes metals without moments, the entropy at 298 K was typically 2% from the measured one and at worst 13% too low (13 crystals), the highest optical frequency at Γ, without any longitudinal shift, typically 4% and at worst 14% (14), and the zone's boundary wasn't tested."}, "notes": ["The force constants are from frozen waves at 4 distinct wavevectors, on a superlattice that is at least 11 Å across.", "The electrons are smeared by 0.15 eV, which weakens any anomaly that comes from the Fermi surface.", "The sums over the modes are given whether or not the crystal survives to each temperature, and leave out anharmonicity, thermal expansion and the electrons' part.", "The k-points can move a metal's low modes far: in our tests a denser mesh raised one by half in one metal, and made a large imaginary one real in another.", "An instability that the Fermi surface causes between the calculated wavevectors could be missed, as could a weak one to a uniform strain.", "The Debye temperature is that of a Debye spectrum with the same mean frequency, and can lie far from the usual one, which rests on the sound waves.", "The dispersion's lines are in the reciprocal axes of the conventional cell, and run from Γ up to the wave that doubles the primitive cell. A point with * is interpolated, which is least sure for the lowest branches, and can make a real mode imaginary.", "The values leave out spin–orbit coupling."], "values": {"has_imaginary_modes": false, "highest_frequency_cm-1": 219, "optical_frequencies_at_gamma_cm-1": [67, 67, 77, 79, 79, 82, 82, 101, 101, 101, 108, 108, 116, 116, 116, 117, 119, 119, 121, 128, 128, 129, 131, 138, 138, 150, 153, 153, 155, 155, 155, 162, 176, 176, 183, 183, 188, 197, 197, 199, 199, 203, 212, 215, 218], "frequencies_at_zone_boundary_cm-1": {"A": [41, 41, 41, 41, 86, 86, 86, 86, 86, 86, 96, 96, 102, 102, 102, 102, 107, 107, 121, 121, 121, 121, 131, 131, 131, 131, 138, 138, 143, 143, 149, 149, 149, 149, 186, 186, 187, 187, 187, 187, 194, 194, 194, 194, 205, 205, 218, 218], "M": [72, 74, 76, 76, 96, 99, 99, 102, 102, 108, 112, 112, 112, 114, 117, 121, 121, 123, 128, 129, 131, 133, 134, 138, 138, 142, 142, 148, 150, 158, 158, 159, 160, 165, 166, 168, 173, 174, 178, 182, 184, 187, 187, 190, 194, 200, 206, 206], "L": [83, 83, 86, 86, 86, 86, 87, 87, 104, 104, 106, 106, 118, 118, 118, 118, 127, 127, 128, 128, 129, 129, 138, 138, 148, 148, 149, 149, 156, 156, 158, 158, 161, 161, 166, 166, 172, 172, 175, 175, 185, 185, 188, 188, 201, 201, 205, 205]}, "dispersion_cm-1": {"(ζ, 0, 0)": {"ζ = 0": [0, 0, 0, 67, 67, 77, 79, 79, 82, 82, 101, 101, 101, 108, 108, 116, 116, 116, 117, 119, 119, 121, 128, 128, 129, 131, 138, 138, 150, 153, 153, 155, 155, 155, 162, 176, 176, 183, 183, 188, 197, 197, 199, 199, 203, 212, 215, 218], "ζ = 1/4*": [40, 45, 79, 82, 83, 85, 88, 91, 94, 99, 104, 106, 107, 112, 115, 115, 117, 121, 121, 122, 125, 128, 128, 130, 131, 132, 142, 145, 145, 146, 154, 156, 157, 165, 170, 173, 174, 177, 183, 185, 191, 194, 195, 198, 199, 205, 210, 211], "ζ = 1/2": [72, 74, 76, 76, 96, 99, 99, 102, 102, 108, 112, 112, 112, 114, 117, 121, 121, 123, 128, 129, 131, 133, 134, 138, 138, 142, 142, 148, 150, 158, 158, 159, 160, 165, 166, 168, 173, 174, 178, 182, 184, 187, 187, 190, 194, 200, 206, 206]}, "(ζ, ζ, 0)": {"ζ = 0": [0, 0, 0, 67, 67, 77, 79, 79, 82, 82, 101, 101, 101, 108, 108, 116, 116, 116, 117, 119, 119, 121, 128, 128, 129, 131, 138, 138, 150, 153, 153, 155, 155, 155, 162, 176, 176, 183, 183, 188, 197, 197, 199, 199, 203, 212, 215, 218], "ζ = 1/3*": [79, 84, 84, 95, 95, 95, 104, 105, 105, 112, 113, 115, 115, 118, 119, 119, 123, 124, 124, 125, 125, 128, 132, 135, 135, 141, 141, 144, 156, 156, 161, 165, 165, 167, 167, 171, 174, 174, 179, 180, 185, 185, 191, 193, 196, 196, 197, 197], "ζ = 1/2": [72, 74, 76, 76, 96, 99, 99, 102, 102, 108, 112, 112, 112, 114, 117, 121, 121, 123, 128, 129, 131, 133, 134, 138, 138, 142, 142, 148, 150, 158, 158, 159, 160, 165, 166, 168, 173, 174, 178, 182, 184, 187, 187, 190, 194, 200, 206, 206]}, "(0, 0, ζ)": {"ζ = 0": [0, 0, 0, 67, 67, 77, 79, 79, 82, 82, 101, 101, 101, 108, 108, 116, 116, 116, 117, 119, 119, 121, 128, 128, 129, 131, 138, 138, 150, 153, 153, 155, 155, 155, 162, 176, 176, 183, 183, 188, 197, 197, 199, 199, 203, 212, 215, 218], "ζ = 1/4*": [21, 21, 45, 58, 58, 83, 83, 84, 84, 84, 101, 101, 102, 106, 106, 108, 115, 118, 118, 120, 120, 120, 125, 129, 129, 136, 136, 136, 144, 149, 150, 150, 152, 152, 176, 181, 181, 186, 186, 188, 195, 195, 197, 197, 204, 209, 217, 218], "ζ = 1/2": [41, 41, 41, 41, 86, 86, 86, 86, 86, 86, 96, 96, 102, 102, 102, 102, 107, 107, 121, 121, 121, 121, 131, 131, 131, 131, 138, 138, 143, 143, 149, 149, 149, 149, 186, 186, 187, 187, 187, 187, 194, 194, 194, 194, 205, 205, 218, 218]}}, "density_of_states": {"bin_width_cm-1": 20, "percent_of_modes": [0, 0, 1, 4, 12, 17, 20, 13, 12, 15, 6]}, "mean_frequency_cm-1": 139, "mean_frequency_by_element_cm-1": {"Hf": 110, "Pd": 148}, "debye_temperature_of_the_mean_frequency_K": 266, "widest_gap_cm-1": 0, "zero_point_energy_meV_per_atom": 25.8, "vibrational_free_energy_meV_per_atom": {"50 K": 25, "100 K": 21, "200 K": 0, "298 K": -33, "600 K": -177, "1000 K": -428}, "vibrational_entropy_J_per_K_mol_atoms": {"50 K": 3.5, "100 K": 12.8, "200 K": 27.2, "298 K": 36.6, "600 K": 53.7, "1000 K": 66.3}, "isochoric_heat_capacity_J_per_K_mol_atoms": {"50 K": 8.5, "100 K": 17.9, "200 K": 22.8, "298 K": 24.0, "600 K": 24.7, "1000 K": 24.9}, "isochoric_specific_heat_at_298_K_J_per_g_K": 0.193, "mean_on_site_force_constant_N_per_m": {"Hf": 136, "Pd": 147}, "rms_displacement_along_one_axis_at_298_K_Å": {"Hf": 0.066, "Pd": 0.067}, "rms_displacement_along_one_axis_at_0_K_Å": {"Hf": 0.03, "Pd": 0.034}, "rms_displacement_by_axis_at_298_K_Å": {"Hf": {"c": 0.068, "perpendicular to c": 0.065}, "Pd": {"c": 0.068, "perpendicular to c": 0.066}}}, "structure": {"cell": {"a": 5.62, "c": 9.228}, "sites": [["Hf", "2a", 0, 0, 0], ["Hf", "2c", "1/3", "2/3", 0.25], ["Pd", "6g", 0.5, 0, 0], ["Pd", "6h", 0.8309, 0.6618, 0.25]], "relaxed_in": "r²SCAN", "starting_structure": "a measured one from the Crystallography Open Database"}, "ground_state": {"method": "r²SCAN", "program": "dft", "energy_above_hull_meV_per_atom": 0, "magnetic_order": "none"}, "notes_on_the_results": {"notes": ["The zone's boundary is listed only where a wave doubles the cell. The softest mode there has 62% of its kinetic energy on Pd and 38% on Hf, and moves the atoms mostly perpendicular to c.", "The spectrum has no gap wider than 6 cm⁻¹."]}, "run_times": {"this_property": ["r²SCAN single point, 29 runs: from 19 s (16 atoms, 600 k-points) to 5.6 min (32 atoms, 300 k-points) on 16 vCPUs, summing to 98 min.", "phonopy, phonon spectrum and thermal properties from given force constants (16 atoms): 2 s on 4 vCPUs (AMD EPYC).", "phonopy, phonon density of states from given force constants (16 atoms): 2 s on 4 vCPUs (AMD EPYC).", "phonopy, phonon dispersion from given force constants (16 atoms): 1 s on 4 vCPUs (AMD EPYC).", "Together these used 26 vCPU-hours."]}}